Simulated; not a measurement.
{"formula": "TiCo", "space_group": "Pm-3m", "property": "lattice thermal conductivity", "of": {"temperature_K": 300}, "method": {"name": "the phonons' Boltzmann equation with three-phonon, four-phonon and isotope scattering but none by electrons or spins, and wave-like tunnelling between branches, on forces from r²SCAN", "program": "The DFT code, phono3py 4.13 and FourPhonon 1.3, with our own scripts for the force constants", "known_error": "In our test on six metals, against the lattice's part in published calculations that have the electrons' scattering, three came within 15% and three were about 2 to 4 times too high, and four carbides and nitrides that we checked for their high values were 4 to 9 times too high."}, "notes": ["The conductivity is a mean over directions, for the perfect lattice as it is at 0 K, whether or not that survives to this temperature.", "The force constants were fitted to the forces in 72 randomly displaced supercells, without the long-range forces of Born charges, which need a gap.", "The forces are those of its ferromagnetic order at 0 K. Heat that the spins carry is left out, and so is their scattering of phonons.", "In r²SCAN the crystal has no gap, or one of under 0.1 eV. Heat that electrons carry, which is most of a good metal's, is left out, and so is their scattering of phonons. In our test, InAs, InSb and black phosphorus, whose calculated gaps are under 0.1 eV, came within 13% of their measured conductivities. Cu, TiC and θ-TaN came within 15% of the lattice's part in published calculations that have that scattering, but W was 4 times as high. Al was about 2 to 3.5 times as high as published even without it.", "The strongest bonds set the cubic forces' share, which says little of a loosely held atom.", "The carriers' medians are weighted by the heat that each mode carries, and that of the free path needn't be the product of the other two. These medians follow whichever modes still carry the heat, so more scattering can raise them.", "Branches are counted from the lowest at each wavevector.", "The phonons' mesh has 9,261 wavevectors, and a listed mode's share of the heat is that of all its equivalent wavevectors together. The modes nearest Γ also stand for the longer waves that the mesh misses, so their shares, and those of the lowest frequencies, depend on the mesh. The four-phonon rates are sampled at random, so the lifetime and share of a mode that is scattered mostly that way can be far off.", "The grains' walls are taken to scatter every phonon.", "The heat capacity and the diffusivity too are the vibrations' alone.", "The supercells' electrons are smeared by 0.2 eV, which weakens any anomaly that comes from the Fermi surface.", "Wavevectors q are in the reciprocal axes of the conventional cell.", "The remaining notes are on the crystal's structure and ground state.", "r²SCAN can give a metal moments that are too large, or that the real one lacks, and can choose the wrong order."], "caution": "Some of these results are doubtful; see the notes after them.", "structure": {"cell": {"a": 2.988}, "sites": [["Ti", "1a", 0, 0, 0], ["Co", "1b", 0.5, 0.5, 0.5]], "relaxed_in": "r²SCAN", "starting_structure": "a calculated one from the Materials Project"}, "values": {"conductivity_W_per_m_K": 58, "isotopically_pure_conductivity_W_per_m_K": 68, "conductivity_in_100_nm_grains_W_per_m_K": 37, "lattice_thermal_diffusivity_mm2_per_s": 20, "isochoric_heat_capacity_MJ_per_m3_K": 2.85, "heat_carriers": {"median_free_path_nm": 49, "median_speed_km_per_s": 2.7, "median_lifetime_ps": 18, "percent_of_heat_capacity_that_carries_half_the_heat": 12}, "frequency_below_which_heat_is_carried_cm-1": {"50%": 163, "90%": 249}, "percent_of_heat_by_frequency_cm-1": {"0 to 50": 8, "50 to 100": 11, "100 to 150": 22, "150 to 200": 30, "200 to 250": 19, "250 to 300": 9, "over 300": 1}, "percent_of_heat_by_branch": {"1": 17, "2": 24, "3": 26, "4": 18, "5": 9, "6": 6}, "modes_that_carry_the_most_heat": [{"branch": 3, "at": "q = (1/21, 0, 0)", "equivalent_wavevectors": 6, "frequency_cm-1": 34, "speed_km_per_s": 6.4, "lifetime_ps": 170, "percent_of_heat": 2.2}, {"branch": 3, "at": "q = (1/21, 1/21, 0)", "equivalent_wavevectors": 12, "frequency_cm-1": 49, "speed_km_per_s": 6.4, "lifetime_ps": 60, "percent_of_heat": 1.3}, {"branch": 3, "at": "q = (4/21, 2/21, 1/21)", "equivalent_wavevectors": 48, "frequency_cm-1": 144, "speed_km_per_s": 4.7, "lifetime_ps": 29, "percent_of_heat": 1.0}, {"branch": 3, "at": "q = (2/21, 1/21, 0)", "equivalent_wavevectors": 24, "frequency_cm-1": 76, "speed_km_per_s": 6.1, "lifetime_ps": 29, "percent_of_heat": 1.0}, {"branch": 3, "at": "q = (1/7, 2/21, 1/21)", "equivalent_wavevectors": 48, "frequency_cm-1": 123, "speed_km_per_s": 5.4, "lifetime_ps": 18, "percent_of_heat": 0.9}, {"branch": 3, "at": "q = (4/21, 1/7, 1/21)", "equivalent_wavevectors": 48, "frequency_cm-1": 158, "speed_km_per_s": 4.2, "lifetime_ps": 27, "percent_of_heat": 0.8}, {"branch": 1, "at": "q = (1/21, 1/21, 0)", "equivalent_wavevectors": 12, "frequency_cm-1": 27, "speed_km_per_s": 3.6, "lifetime_ps": 100, "percent_of_heat": 0.7}, {"branch": 3, "at": "q = (2/21, 1/21, 1/21)", "equivalent_wavevectors": 24, "frequency_cm-1": 83, "speed_km_per_s": 6.1, "lifetime_ps": 22, "percent_of_heat": 0.7}], "heat_capacity_weighted_anharmonic_linewidth_percent_of_frequency": 0.2, "cubic_forces_at_classical_thermal_displacements_percent_of_harmonic": 11, "four_phonon_percent_of_heat_carrying_phonons_scattering": 17, "tunnelling_percent_of_conductivity": 0}, "ground_state": {"method": "r²SCAN", "program": "dft", "energy_above_hull_meV_per_atom": 0, "magnetic_order": "ferromagnetic"}, "notes_on_the_results": {"notes": ["Its phonons live so long that scattering by electrons, which is left out, may well dominate. So the conductivity may be several times too high, and fall too fast with temperature.", "The conductivity would be 29% higher without four-phonon scattering, and 5% lower in the relaxation-time approximation.", "Our own correction for the longest sound waves, which phono3py's mesh samples poorly, gives 3% of the conductivity.", "A separate calculation of its harmonic spectrum, by frozen waves, found no imaginary mode at its own wavevectors."]}, "run_times": {"this_property": ["Drawing of randomly displaced supercells: 1 s on 4 vCPUs (AMD EPYC).", "r²SCAN single point, 76 runs (spin-polarised): from 32 s (16 atoms, 72 k-points) to 5.3 min (30 atoms, 100 k-points) on 16 vCPUs, summing to 2.3 h.", "phono3py and FourPhonon, phonon Boltzmann transport with three-phonon scattering and randomly sampled four-phonon processes, after a fit of force constants to given forces (2 atoms, 9,261 three-phonon q-points): 2.7 min on 16 vCPUs (Intel Xeon).", "Together these used 38 vCPU-hours."]}}